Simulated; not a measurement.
{"formula": "Gd3(BO3)2F3", "space_group": "C2/c", "property": "Bader charges", "method": {"name": "r²SCAN, with Bader's analysis of the density", "program": "our DFT code", "known_error": "In our tests on over 100 crystals, our DFT code's and VASP's mean charges of an element differed by 0.01 e in the median, and by about 0.3 e at most, in perchlorates, where our DFT code's match a calculation with all the electrons."}, "notes": ["A Bader charge is not an oxidation state: in a salt it's usually smaller, and in an alloy it also counts how the atoms share the space.", "Our own script averages the atoms' charges, and gives any maximum of the density on a bond between two like atoms of a non-metal or metalloid to those atoms.", "The remaining notes are on the crystal's structure and ground state.", "The gap in r²SCAN is typically 20 to 30% too narrow, by our tests.", "r²SCAN can choose the wrong magnetic order, or give one to a crystal that really has none."], "caution": "The crystal's structure or ground state is in some doubt; see the notes after the results.", "values": {"mean_charges_e": {"Gd": 2.29, "B": 2.41, "O": -1.54, "F": -0.81}, "mean_basin_volumes_Å3": {"Gd": 13.9, "B": 1.3, "O": 12.8, "F": 13.7}}, "structure": {"cell": {"a": 12.733, "b": 6.203, "c": 8.271, "beta": 97.33}, "sites": [["Gd", "4e", 0, 0.0998, 0.25], ["Gd", "8f", 0.1771, 0.3944, 0.6785], ["B", "8f", 0.1801, 0.0926, 0.0219], ["O", "8f", 0.1496, 0.2295, 0.1373], ["O", "8f", 0.1482, 0.1055, 0.8573], ["O", "8f", 0.24, 0.4454, 0.4257], ["F", "4e", 0, 0.4792, 0.25], ["F", "8f", 0.052, 0.1783, 0.5388]], "relaxed_in": "r²SCAN", "starting_structure": "a calculated one from the Materials Project"}, "ground_state": {"method": "r²SCAN", "program": "our DFT code", "energy_above_hull_meV_per_atom": 16, "magnetic_order": "ferrimagnetic", "kind_of_order_is_decided_in_this_method": false}, "notes_on_the_results": {"notes": ["The remaining notes are on the crystal's structure and ground state.", "The magnetic order is undecided, since the lowest states are too close to rank with confidence."]}, "run_times": {"this_property": ["Our DFT code, r²SCAN single point with Bader charges (28 atoms, 120 k-points, spin-polarised): 1.9 min on 16 vCPUs (AMD EPYC)."]}}